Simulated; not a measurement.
{"formula": "SrCaAuBi", "space_group": "F-43m", "property": "second-order optical susceptibility", "method": {"name": "r²SCAN perturbation theory to third order, for the electrons at low frequency with the ions held, on the structure from r²SCAN+rVV10", "program": "The DFT code, with our own scripts for the figures over directions", "known_error": "The error of these figures isn't known, since our tests against measurement counted no such run."}, "notes": ["The response has local fields but no excitons, and keeps r²SCAN's own gap, which is about 0.6 eV on its k-mesh, though a mesh can miss the band edges.", "A direction in square brackets is a lattice vector's.", "If spin–orbit coupling, which this response leaves out, makes the real gap narrower than r²SCAN's is without it, the electrons' response is probably larger, and if it closes or inverts the gap these values don't hold.", "The remaining notes are on the crystal's structure and ground state.", "The ground state's two gaps alone don't show whether spin–orbit coupling has inverted the bands.", "Without spin–orbit coupling, the gap in r²SCAN+rVV10 of a compound of Pb, Bi or Po can be far wider than the real one, as it is in PbTe and Bi₂Te₃.", "With spin–orbit coupling a gap in r²SCAN+rVV10 is usually too narrow, unless the bands are inverted, so it needn't be nearer the real one than the gap without."], "caution": "Some of these results are doubtful; see the notes after them.", "structure": {"cell": {"a": 7.726}, "sites": [["Sr", "4a", 0, 0, 0], ["Ca", "4b", 0.5, 0.5, 0.5], ["Au", "4c", 0.25, 0.25, 0.25], ["Bi", "4d", 0.75, 0.75, 0.75]], "relaxed_in": "r²SCAN+rVV10", "starting_structure": "a calculated one from the Alexandria database"}, "values": {"powder_d_pm_per_V": null, "largest_d_with_pump_and_harmonic_polarised_alike_pm_per_V": null}, "ground_state": {"method": "r²SCAN+rVV10", "program": "dft", "energy_above_hull_meV_per_atom": 54, "magnetic_order": "none"}, "notes_on_the_results": {"notes": ["This run failed a check, so its figures are only in these notes, as calculated, and aren't given as values. In r²SCAN+rVV10 the least direct gap is only 0.54 eV, under our limit of 0.7 eV, below which a response of third order depends strongly on the gap, and may not be converged.", "d = χ⁽²⁾/2 in pm/V, with x, y and z along a, b and c: d₁₄ = −62.3, and symmetry gives the rest.", "Kurtz and Perry's root mean square over orientations, as for a powder, is 52.7 pm/V. With the pump and its harmonic polarised alike, d reaches 72.0 pm/V, along [111].", "The electrons' refractive index at low frequency is 5.259. Miller's ratio, the powder's d over the cube of the mean susceptibility of 26.7, is 0.003 pm/V. The run bounds its own numerical error at 0.18 pm/V in an entry of d."]}, "run_times": {"this_property": ["r²SCAN DFPT Raman tensors and χ⁽²⁾ with their ground state (4 atoms, 5×5×5 k-mesh, 8×8×8 k-mesh for the density and further k-points of its own for the field's response): 9.6 min on 16 vCPUs (AMD EPYC)."]}}